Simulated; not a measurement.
{"formula": "MgTi11O20", "space_group": "Cm", "property": "a calculation that gave no result", "of": {"calculation": "a switching path"}, "method": {"name": "a switching path, for the crystal as relaxed in r²SCAN+U (U = 1.4 eV on Ti)", "program": "The DFT code for the ground state"}, "notes": ["The remaining notes are on the crystal's structure and ground state.", "r²SCAN+U can choose the wrong magnetic order, or give one to a crystal that really has none.", "A U can give moments to a compound with one d electron that really has none, as it does the metal SrVO₃, and VO₂, whose ions really pair."], "caution": "Some of these results are doubtful; see the notes after them.", "structure": {"cell": {"a": 7.582, "b": 19.996, "c": 5.304, "beta": 110.71}, "sites": [["Mg", "2a", -0.0064, 0, -0.0109], ["Ti", "2a", 0.4933, 0, 0.0038], ["Ti", "4b", 0.3029, 0.2499, 0.2266], ["Ti", "4b", 0.3251, 0.0942, 0.3398], ["Ti", "4b", 0.3325, 0.4069, 0.3457], ["Ti", "4b", 0.4681, 0.1563, 0.8864], ["Ti", "4b", 0.4669, 0.3443, 0.8829], ["O", "2a", 0.2902, 0, 0.1319], ["O", "2a", 0.7708, 0, 0.1489], ["O", "4b", 0.0137, 0.2503, 0.069], ["O", "4b", 0.0571, 0.4096, 0.2387], ["O", "4b", 0.0503, 0.0899, 0.2307], ["O", "4b", 0.2385, 0.3399, 0.9951], ["O", "4b", 0.251, 0.1605, 0.9911], ["O", "4b", 0.3733, 0.3185, 0.5096], ["O", "4b", 0.3808, 0.1845, 0.5324], ["O", "4b", 0.4189, 0.4328, 0.6901], ["O", "4b", 0.4301, 0.0656, 0.7288]], "relaxed_in": "r²SCAN+U (U = 1.4 eV on Ti)", "starting_structure": "a calculated one from the Materials Project"}, "ground_state": {"method": "r²SCAN+U", "program": "dft", "energy_above_hull_meV_per_atom": 0, "magnetic_order": "antiferromagnetic"}, "notes_on_the_results": {"notes": ["Those differ slightly, which adds to the error of any difference between the runs, and can by itself fail a check.", "The polarisation would be the change from a reference, a non-polar structure halfway to the reversed crystal, and each one that DFT was given couldn't be relaxed, or changed too far as it relaxed. The search found only far references, which take a large shear, or a shift of over 1.2 Å for some atom or 0.56 Å as a root mean square. A real crystal may well not switch by so long a route.", "The remaining notes are on the crystal's structure and ground state.", "An estimate puts this formula's other structure higher. It rests on a stored DFT result in the DFT code's r²SCAN+U+rVV10, shifted by a fit to the scale of the DFT code's r²SCAN+U. Only the shift depends on a structure that a learned potential relaxed."]}, "run_times": {"this_calculation": ["r²SCAN+U relaxation, 3 runs (64 atoms, spin-polarised): from 7.1 min (30 k-points, 15 steps) to 13 min (24 k-points, 33 steps) on 16 vCPUs (AMD EPYC), summing to 31 min.", "r²SCAN+U single point (64 atoms, 48 k-points, spin-polarised): 4.6 min on 16 vCPUs (AMD EPYC).", "r²SCAN+U single point, 2 runs (64 atoms, 128 k-points, spin-polarised): 4.7 to 7.8 min each on 32 vCPUs (AMD EPYC).", "r²SCAN+U relaxation (64 atoms, 45 k-points, spin-polarised, 2 steps): 7.1 min on 16 vCPUs (AMD EPYC).", "Together these used 18 vCPU-hours."]}}